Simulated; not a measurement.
{"formula": "TmAgSn", "space_group": "P-62m", "property": "optical response and colour of a metal", "method": {"name": "r²SCAN", "program": "our DFT code", "known_error": "In our tests on 21 metals, its reflectance near 633 nm missed the measured one by 4 percentage points in the median, but by 19 to 28 in copper, TiN and AuAl₂, and in an earlier test by 38 in VN."}, "notes": ["The spectrum is that of independent particles, without local fields or spin–orbit coupling. The free electrons' damping isn't calculated, but taken as 0.1 eV. The transitions between bands are smeared by 0.1 eV, and their lifetimes, which would smooth peaks and dips, are left out.", "A reflectance is a flat surface's at normal incidence, and the colour is that of its mirror reflection in daylight. They and ε are means over polarisations. The film is free-standing and has that mean ε, and the sunlight is AM1.5G. The sphere is far smaller than the wavelength, and a value for a range is a mean over photon energy. The dip is the lowest clear local minimum from 390 to 750 nm, and its place is only rough.", "r²SCAN puts the filled d bands of Ag too high, so any transitions from them begin too low, in a true metal by some tenths of an eV. The 4f electrons of Tm are held in the core, so every transition from or to them is missing.", "The lowest plasmon is taken as the first energy at which ε₁ rises through zero with an ε₂ under 2, or under 5 if that zero is sharp. The strongest peak of energy loss can lie far higher. Over 8 eV ε₁ often grazes zero, so the plasmon can be many eV wide, and another zero could have counted. Its energy hasn't been tested against measurement.", "The remaining notes are on the crystal's structure and ground state.", "A real form can lie above another if it is made at high pressure or temperature. DFT can also misrank two forms, as r²SCAN puts rutile above anatase, and hcp Co above bcc.", "Tm is calculated as trivalent, with its 4f electrons held in the core, so their moment and levels are left out. Its PAW file is pslibrary's, regenerated with an added f projector that was set by agreement with VASP.", "The ground state's values with spin–orbit coupling are our DFT code's without it, plus the changes that VASP finds in r²SCAN, since our DFT code can't add it with our PAW files that hold 4f electrons in the core."], "structure": {"cell": {"a": 7.308, "c": 4.433}, "sites": [["Tm", "3f", 0.4297, 0, 0], ["Ag", "3g", 0.753, 0, 0.5], ["Sn", "1a", 0, 0, 0], ["Sn", "2d", "1/3", "2/3", 0.5]], "relaxed_in": "r²SCAN", "starting_structure": "a calculated one from the Materials Project"}, "values": {"unscreened_plasma_energy_of_free_electrons_eV": 1.74, "least_unscreened_plasma_energy_over_polarisations_eV": 1.41, "polarisation_of_plasmon_and_onset": "along c", "lowest_plasmon_eV": 13.61, "interband_onset_eV": null, "reflectance_percent": {"450 nm": 51, "550 nm": 50, "633 nm": 48, "650 nm": 48}, "permittivity_at_633_nm": {"ε1": 10, "ε2": 19}, "dip_in_reflectance": {"wavelength_nm": 630, "reflectance_percent": 48}, "interband_ε2": {"0.5 eV": 17, "0.75 eV": 17, "1 eV": 19, "1.25 eV": 23, "1.5 eV": 23, "2 eV": 19, "3 eV": 19, "5 eV": 7.0}, "colour_CIELAB": {"L*": 76, "a*": -2, "b*": -1, "C*": 3}, "sunlight_absorbed_by_an_opaque_piece_percent": 50, "daylight_through_a_10_nm_film_percent": 21, "width_of_hyperbolic_range_eV": 0.0, "absorption_of_a_small_sphere_in_water_um2_per_um3": {"400 to 700 nm": 11, "700 to 1350 nm": 3.9}, "mean_interband_ε2_from_800_to_2500_nm": 20}, "ground_state": {"method": "r²SCAN", "program": "our DFT code", "energy_above_hull_meV_per_atom": 21, "magnetic_order_without_4f_moments": "none"}, "notes_on_the_results": {"notes": ["The free electrons' plasma energy is 1.74 eV (1.4 across c and 2.2 along c). The plasmon is given for light polarised along c, where the crystal conducts best. That polarisation's ε₁ first rises through zero at 0.32 eV, but with an ε₂ of 37 that is too damped to count as a plasmon. The lowest zero that is sharp, or has little loss, is the plasmon at 13.61 eV.", "Up to 8 eV, the mean ε₂ of the transitions between bands has local peaks of 24 at 1.4 eV and 23 at 2.4 eV. For light polarised along c, the ε₂ of the transitions between bands is already over 1 at 0.3 eV, the lowest energy that is looked at, so no onset is given. A clear window, in which it stays under 1 just above the plasmon, is looked for only where the plasmon lies under 5 eV.", "At 633 nm, depending on the polarisation, it reflects 50% across c and 45% along c, a contrast of 5 points.", "The absorption of a small sphere of it in water has no strong, clear peak between 0.5 and 5 eV, but rises to 74 μm² per μm³ by 5 eV. The sphere's plasmon needs ε₁ near −3.5 and a small ε₂.", "From 2.96 eV to 3.76 eV, ε₁ is negative for one polarisation and positive for another. But to count as hyperbolic it has to be larger in size than ε₂ in both, and no such range is 0.05 eV wide. Within that stretch it comes nearest at 3.56 eV, where ε is −3.5 + 11i across c and 2.5 + 13i along c.", "The remaining notes are on the crystal's structure and ground state.", "The crystal lies 21 meV per atom above another structure of this formula, one from the Materials Project in space group P6_3mc."]}, "run_times": {"this_property": ["Our DFT code, r²SCAN single point with independent-particle optics (9 atoms, 360 k-points, 73 empty bands): 50 min on 4 vCPUs (AMD EPYC)."]}}